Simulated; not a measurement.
{"formula": "Ca2HgAsP", "space_group": "Cmc2_1", "property": "effective masses", "method": {"name": "r²SCAN without spin–orbit coupling or phonons, as the bare bands' conductivity masses, averaged over each edge's carriers at 300 K", "program": "The DFT code and BoltzTraP2 26.3.1", "known_error": "In our tests against HSE06 with spin–orbit coupling, r²SCAN's mean masses were 8% off for the electrons of 12 semiconductors and 13% off for the holes of nine, which were mostly too light."}, "notes": ["A carrier's mass is the harmonic mean over directions.", "The distance to the next band is the least at one k-point, among the states within 0.1 eV of the edge."], "caution": "The crystal's structure or ground state is in some doubt; see the notes after the results.", "values": {"electron_mass_mₑ": 0.19, "electron_masses_by_direction_mₑ": {"along b": 0.15, "along c": 0.22, "along a": 0.22}, "electron_density_of_states_mass_mₑ": 0.18, "effective_density_of_conduction_states_at_300_K_per_cm3": 1.9e+18, "conduction_bottom_at": "Γ", "distance_to_the_next_conduction_band_eV": 0.38, "hole_mass_mₑ": 0.41, "hole_masses_by_direction_mₑ": {"along a": 0.18, "along b": 0.94, "along c": 1.4}, "hole_density_of_states_mass_mₑ": 0.57, "effective_density_of_valence_states_at_300_K_per_cm3": 1.1e+19, "valence_top_at": "Γ", "distance_to_the_next_valence_band_eV": 0.12}, "structure": {"cell": {"a": 4.241, "b": 16.06, "c": 7.214}, "sites": [["Ca", "4a", 0, 0.0352, 0], ["Ca", "4a", 0, 0.2049, 0.3642], ["Hg", "4a", 0, 0.4009, 0.1682], ["As", "4a", 0, 0.4317, 0.7887], ["P", "4a", 0, 0.1799, 0.7683]], "relaxed_in": "r²SCAN", "starting_structure": "a calculated one from the Open Quantum Materials Database"}, "ground_state": {"method": "r²SCAN", "program": "dft", "energy_above_hull_meV_per_atom": 17, "magnetic_order": "none"}, "notes_on_the_results": {"notes": ["The remaining notes are on the crystal's structure and ground state.", "Without spin–orbit coupling, a narrow gap in r²SCAN of a compound of Sb, Te, Hg or Tl can be too wide as well as too narrow."]}, "run_times": {"this_property": ["r²SCAN single point with band energies (10 atoms, 120 k-points, bands at 51 k-points): 35 s on 4 vCPUs (Intel Xeon).", "r²SCAN single point with band energies, 5 runs (10 atoms, 120 k-points): from 16 s (bands at 214 k-points) to 32 s (bands at 120 k-points) on 16 vCPUs, summing to 1.9 min.", "BoltzTraP2, band interpolation and Boltzmann transport (10 atoms, 6 bands, 549 irreducible k-points): 19 s on 4 vCPUs (AMD EPYC).", "Together these used 35 vCPU-minutes."]}}